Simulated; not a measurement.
{"formula": "BaAlSi5O2N7", "space_group": "P1", "property": "effective masses", "method": {"name": "r²SCAN without spin–orbit coupling or phonons, as the bare bands' conductivity masses, averaged over each edge's carriers at 300 K", "program": "The DFT code and BoltzTraP2 26.3.1", "known_error": "In our tests against HSE06 with spin–orbit coupling, r²SCAN's mean masses were 8% off for the electrons of 12 semiconductors and 13% off for the holes of nine, which were mostly too light."}, "notes": ["A carrier's mass is the harmonic mean over directions.", "The distance to the next band is the least at one k-point, among the states within 0.1 eV of the edge.", "Coordinates of k are in the reciprocal axes of the conventional cell.", "The remaining notes are on the crystal's structure and ground state.", "The gap in r²SCAN is typically 20 to 30% too narrow, by our tests."], "values": {"electron_mass_mₑ": 0.59, "electron_masses_by_direction_mₑ": {"at 13° from [01−1]": 0.5, "at 19° from [101]": 0.57, "at 18° from [1−1−1]": 0.78}, "electron_density_of_states_mass_mₑ": 0.56, "effective_density_of_conduction_states_at_300_K_per_cm3": 1e+19, "conduction_bottom_at": "Γ", "distance_to_the_next_conduction_band_eV": 0.33, "hole_mass_mₑ": 1.9, "hole_masses_by_direction_mₑ": {"at 14° from [01−1]": 1.3, "at 8° from [1−1−1]": 1.6, "at 13° from a": 4.4}, "hole_density_of_states_mass_mₑ": 2.0, "effective_density_of_valence_states_at_300_K_per_cm3": 7.1e+19, "valence_top_at": "zone-boundary point k = (0, 0.5, 0.5)", "distance_to_the_next_valence_band_eV": 0.58}, "structure": {"cell": {"a": 4.897, "b": 6.78, "c": 6.821, "alpha": 74.51, "beta": 69.67, "gamma": 69.05}, "sites": [["Ba", "1a", 0, 0, 0], ["Al", "1a", 0.6222, 0.5063, 0.1564], ["Si", "1a", 0.1222, 0.3089, 0.3432], ["Si", "1a", 0.2879, 0.8325, 0.4861], ["Si", "1a", 0.3041, 0.4394, 0.8636], ["Si", "1a", 0.6166, 0.1175, 0.5443], ["Si", "1a", 0.792, 0.632, 0.6676], ["O", "1a", 0.4166, 0.7503, 0.2563], ["O", "1a", 0.8739, 0.4753, 0.4996], ["N", "1a", 0.0155, 0.0753, 0.4591], ["N", "1a", 0.0393, 0.4202, 0.1075], ["N", "1a", 0.115, 0.6594, 0.6928], ["N", "1a", 0.4388, 0.1998, 0.7807], ["N", "1a", 0.4883, 0.2759, 0.3293], ["N", "1a", 0.5721, 0.5298, 0.8965], ["N", "1a", 0.5716, 0.8688, 0.5577]], "relaxed_in": "r²SCAN", "starting_structure": "a calculated one from the Materials Project"}, "ground_state": {"method": "r²SCAN", "program": "dft", "energy_above_hull_meV_per_atom": 0, "magnetic_order": "none"}, "run_times": {"this_property": ["r²SCAN single point with band energies, 5 runs (16 atoms, 60 k-points): from 15 s (bands at 239 k-points) to 19 s (bands at 320 k-points) on 16 vCPUs (AMD EPYC), summing to 87 s.", "BoltzTraP2, band interpolation and Boltzmann transport (16 atoms, 4 bands, 657 irreducible k-points): 12 s on 4 vCPUs (Intel Xeon).", "Together these used 24 vCPU-minutes."]}}